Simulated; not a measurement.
{"material": "amorphous SiO₂/largely crystalline HfO₂ with an oxide layer of 50% Pa and 50% Ta, at 3.6×10¹⁴ cations/cm²", "family": "thinner and thicker dipole layers between amorphous silica and largely crystalline hafnia", "design": {"dopant": "Ta", "codopant": "Pa", "share": 50, "cations": 4}, "added_cations_1e14_per_cm2": {"Pa": 1.81, "Ta": 1.81}, "method": "Learned potentials made this structure. NEP89 quenched the two films, and PET-MAD relaxed them, and then, with every mass set to 25 u, melted the middle of the stack at 5000 K, held it at 3200 K for 4.5 ps, cooled it to 1400 K in 9 ps and then to 100 K, and relaxed it. r²SCAN at 500 eV (PAW, Γ point, dipole correction) then relaxed it for up to 12 steps, towards 0.12 eV/Å. Atoms tagged 0 stayed where the potentials put them, and those tagged 2 moved as one body. The undoped stacks' and crystalline oxides' values were calculated beforehand in the DFT code, with the same PAW files. A threshold shift is the vacuum step of a blank, which is the same stack with a layer of HfO₂, less this stack's. The blank's layer has as many cations as this one. What HSE06 adds to the blank is taken from a blank with eight. No cell was tested for whether bonds still join the silica to the hafnia.", "check_against_measurements": "At this dose the method failed its check. With La, Al and Y, mean shifts from the blank were 0.165 V off, where predicting no shift gives 0.166, though the three came out in the measured order. From the stack with no layer, which wasn't the check's zero, they were 0.05 V off. The measured values were interpolated or scaled from other doses, and the other elements and quantities are unchecked at this one. No measured shift was compared for Pa. Measured with Ta alone, in other stacks: about +0.1 V from a cap of unknown dose (Sato et al., VLSI Symposium 2008).", "limits": "There is no silicon channel, gate metal or fixed charge, and the layer was put at the interface by hand. The potentials have no explicit long-range electrostatics. PET-MAD's energies favour large dipoles more than r²SCAN's do, so it probably exaggerates differences between layers. The slab's free faces can set its gap. The melt's height is fixed by an assumed volume for each oxide, which the added thickness mostly repeats.", "note": "This is one small glass. Its step scatters from glass to glass by 0.6 to 1.2 V, depending on the layer, so only the mean of many is a prediction. A state's shares are as the DFT code divides it among the atoms, and another division would give other shares.", "zero_of_the_shifts": "The blank only adds HfO₂ to HfO₂, which should shift nothing, yet its vacuum step lies 0.21 ± 0.05 V from that of the stack with no layer, for an unknown cause. So the zero of these shifts is unsure by about that much, and those from the blank were mostly more negative than the measured ones.", "threshold_shift_of_all_cells_V": {"mean": -0.216, "standard_error": 0.064, "cells": 125, "mean_from_the_stack_with_no_layer": -0.003}, "r2SCAN": {"vacuum_step_hafnia_less_silica_eV": -1.435, "slab_gap_eV": 2.915, "highest_filled_state_shares": {"Si": 0.0, "O": 0.95, "Hf": 0.05, "Ta": 0.0, "Pa": 0.0}, "lowest_empty_state_shares": {"Si": 0.0, "O": 0.1, "Hf": 0.01, "Ta": 0.0, "Pa": 0.89}, "threshold_shift_V": -0.389, "largest_force_left_eV_per_angstrom": 0.317, "dopants": {"Pa": {"effective_coordination_number": 5.3, "oxygen_bond_angstrom": 2.174, "share_of_its_oxygens_on_Si": 0.64, "share_of_its_oxygens_on_Hf": 0.45}, "Ta": {"effective_coordination_number": 4.59, "oxygen_bond_angstrom": 1.895, "share_of_its_oxygens_on_Si": 0.7, "share_of_its_oxygens_on_Hf": 0.3}}, "Si_O_Si_bridges": 39, "oxygens_on_one_Si": 18, "O_O_bonds": 0}, "structure_from_the_learned_potentials": {"cell_angstrom": [10.5, 10.5, 28.0], "elements": "Si O Si O O O O O O Si O O Si O O O Si O O O Si O O O Si O O O O O Si O Si Si Si Si Si Si O O O O O Si Si O O O Si O O Si O Si Si O O Si O Si O O O O Si O O O O O Si O O Hf O O O O O O O O Hf Hf O Hf O O Hf O O O O O O O O O Hf Hf Hf Hf Hf Hf Hf O Hf O O O O O Hf Hf Hf Hf O O O Hf O O O Hf O O O Hf O O O O O Hf Hf O O O O Hf O Hf O O O O Ta O O O Pa O O Ta Pa O O O", "tags": "00101001100001000111111100000101000011100011011011010110011001000110111021122122111211212121211222121211122111121121221122221122221212211212122111111111111111", "positions_angstrom": [[4.132, 8.754, 5.836], [2.688, 8.373, 5.135], [7.336, 5.96, 13.553], [7.721, 10.191, 6.198], [7.881, 5.637, 15.031], [3.812, 10.216, 6.444], [1.936, 1.716, 5.955], [4.0, 2.958, 10.079], [3.405, 6.088, 11.834], [5.612, 3.394, 6.548], [0.353, 2.418, 8.045], [10.269, 0.332, 6.551], [8.254, 7.881, 8.372], [9.252, 2.902, 10.234], [8.756, 3.938, 7.807], [3.432, 5.638, 8.255], [9.342, 2.672, 8.638], [2.748, 0.592, 10.671], [2.208, 9.582, 12.855], [6.627, 3.428, 10.42], [1.769, 6.015, 11.611], [5.632, 7.529, 11.37], [6.907, 1.511, 12.064], [7.876, 7.24, 12.615], [0.407, 1.832, 6.506], [3.043, 1.366, 8.224], [9.001, 9.326, 8.355], [4.945, 4.82, 6.125], [0.233, 7.231, 5.456], [2.998, 7.579, 14.378], [9.237, 6.753, 5.895], [3.655, 7.663, 9.751], [8.638, 3.799, 6.18], [2.546, 6.866, 8.88], [3.883, 5.871, 6.7], [1.753, 7.31, 5.982], [1.725, 8.233, 13.601], [5.928, 0.337, 11.467], [5.256, 0.687, 9.988], [9.83, 2.774, 5.679], [2.514, 5.866, 5.804], [5.71, 3.415, 8.153], [0.556, 8.496, 14.722], [2.986, 0.366, 12.27], [7.04, 8.724, 5.978], [5.169, 5.394, 10.017], [3.774, 3.698, 14.358], [8.46, 1.379, 8.16], [5.299, 3.839, 9.651], [9.391, 0.151, 14.072], [4.424, 7.41, 6.724], [7.174, 7.974, 11.336], [5.634, 8.903, 5.174], [4.486, 6.651, 10.753], [9.175, 1.768, 14.41], [9.16, 6.843, 7.518], [8.917, 5.226, 5.467], [3.767, 1.378, 9.696], [7.918, 7.537, 9.927], [3.354, 1.25, 6.656], [6.888, 8.104, 7.5], [1.696, 4.938, 15.358], [7.098, 3.296, 5.883], [4.581, 2.198, 6.144], [8.854, 0.055, 7.31], [2.3, 1.679, 12.93], [4.617, 0.179, 12.452], [1.863, 7.658, 7.602], [6.989, 9.595, 11.402], [1.497, 6.268, 9.997], [3.961, 2.825, 15.74], [8.114, 7.74, 5.232], [9.258, 1.567, 22.811], [7.008, 1.541, 17.055], [8.255, 5.074, 19.222], [6.449, 1.564, 22.861], [9.259, 5.069, 22.809], [8.134, 8.678, 19.176], [1.519, 3.316, 21.05], [4.014, 8.565, 22.812], [8.049, 8.514, 15.441], [0.235, 8.603, 19.02], [1.739, 8.469, 17.643], [0.053, 10.314, 22.438], [5.516, 4.71, 15.907], [4.434, 3.42, 18.846], [4.009, 1.572, 22.807], [8.313, 6.878, 17.372], [7.886, 1.566, 21.338], [2.94, 1.663, 19.067], [4.05, 6.815, 20.852], [5.917, 10.257, 17.182], [9.265, 8.567, 22.812], [2.973, 5.081, 19.194], [0.449, 10.097, 16.94], [4.006, 5.069, 22.813], [6.448, 5.065, 22.862], [4.044, 3.322, 20.852], [4.457, 6.806, 18.708], [5.303, 6.816, 22.438], [7.012, 8.564, 17.418], [2.638, 5.067, 21.336], [9.512, 3.316, 18.742], [9.642, 6.744, 18.82], [1.662, 5.063, 17.507], [6.769, 3.316, 21.049], [0.056, 6.816, 22.434], [0.23, 5.036, 19.013], [8.478, 10.351, 17.038], [5.514, 1.743, 18.72], [8.175, 1.505, 19.104], [9.295, 3.315, 20.855], [7.176, 5.27, 16.942], [1.648, 1.401, 17.458], [7.886, 5.066, 21.338], [4.488, 10.395, 18.68], [9.298, 10.314, 20.854], [1.199, 5.066, 22.859], [8.036, 3.42, 17.3], [9.546, 10.31, 18.796], [1.199, 1.565, 22.865], [6.455, 8.567, 22.864], [6.772, 10.315, 21.046], [5.298, 3.316, 22.436], [9.313, 2.557, 13.005], [2.612, 1.881, 15.664], [6.774, 6.817, 21.051], [5.306, 10.314, 22.436], [1.522, 10.316, 21.05], [4.049, 10.313, 20.855], [2.922, 8.378, 19.232], [9.299, 6.817, 20.852], [5.313, 2.1, 16.086], [2.641, 8.567, 21.338], [2.635, 1.566, 21.339], [0.203, 1.426, 18.924], [3.443, 3.717, 17.081], [1.525, 6.818, 21.044], [0.585, 6.813, 17.271], [0.049, 3.315, 22.438], [3.125, 6.769, 17.137], [7.891, 8.566, 21.339], [1.206, 8.564, 22.861], [5.586, 5.043, 18.608], [0.025, 2.201, 15.188], [7.817, 1.814, 15.221], [7.962, 3.043, 11.663], [7.618, 4.648, 12.582], [5.723, 6.238, 13.703], [1.272, 4.616, 12.231], [1.524, 3.324, 13.984], [5.462, 8.557, 18.945], [0.728, 3.264, 17.429], [9.573, 9.468, 15.46], [4.191, 5.981, 15.088], [2.969, 10.181, 17.382], [1.133, 7.226, 12.484], [5.746, 7.047, 16.898]]}, "structure_after_r2SCAN": {"cell_angstrom": [10.5, 10.5, 28.0], "elements": "Si O Si O O O O O O Si O O Si O O O Si O O O Si O O O Si O O O O O Si O Si Si Si Si Si Si O O O O O Si Si O O O Si O O Si O Si Si O O Si O Si O O O O Si O O O O O Si O O Hf O O O O O O O O Hf Hf O Hf O O Hf O O O O O O O O O Hf Hf Hf Hf Hf Hf Hf O Hf O O O O O Hf Hf Hf Hf O O O Hf O O O Hf O O O Hf O O O O O Hf Hf O O O O Hf O Hf O O O O Ta O O O Pa O O Ta Pa O O O", "tags": "00101001100001000111111100000101000011100011011011010110011001000110111021122122111211212121211222121211122111121121221122221122221212211212122111111111111111", "positions_angstrom": [[4.132, 8.754, 5.836], [2.688, 8.373, 5.135], [7.65, 6.115, 13.456], [7.721, 10.191, 6.198], [8.304, 5.764, 14.881], [3.812, 10.216, 6.444], [1.936, 1.716, 5.955], [4.013, 3.05, 10.06], [3.577, 6.085, 11.77], [5.612, 3.394, 6.548], [0.353, 2.418, 8.045], [10.269, 0.332, 6.551], [8.254, 7.881, 8.372], [9.299, 2.932, 10.223], [8.756, 3.938, 7.807], [3.432, 5.638, 8.255], [9.342, 2.672, 8.638], [2.824, 0.695, 10.701], [2.356, 9.7, 12.865], [6.635, 3.479, 10.453], [1.935, 6.04, 11.626], [5.731, 7.591, 11.336], [7.007, 1.565, 12.023], [8.092, 7.421, 12.53], [0.407, 1.832, 6.506], [3.043, 1.366, 8.224], [9.001, 9.326, 8.355], [4.945, 4.82, 6.125], [0.233, 7.231, 5.456], [3.376, 7.734, 14.301], [9.237, 6.753, 5.895], [3.692, 7.686, 9.704], [8.638, 3.799, 6.18], [2.546, 6.866, 8.88], [3.883, 5.871, 6.7], [1.753, 7.31, 5.982], [2.028, 8.299, 13.584], [6.042, 0.418, 11.378], [5.311, 0.792, 9.934], [9.83, 2.774, 5.679], [2.514, 5.866, 5.804], [5.71, 3.415, 8.153], [0.911, 8.521, 14.753], [3.168, 0.451, 12.271], [7.04, 8.724, 5.978], [5.293, 5.486, 9.892], [4.255, 3.89, 14.292], [8.46, 1.379, 8.16], [5.34, 3.901, 9.635], [9.808, 0.281, 14.044], [4.424, 7.41, 6.724], [7.27, 8.06, 11.275], [5.634, 8.903, 5.174], [4.602, 6.712, 10.668], [9.47, 1.879, 14.383], [9.16, 6.843, 7.518], [8.917, 5.226, 5.467], [3.807, 1.464, 9.674], [7.966, 7.502, 9.905], [3.354, 1.25, 6.656], [6.888, 8.104, 7.5], [2.231, 5.164, 15.29], [7.098, 3.296, 5.883], [4.581, 2.198, 6.144], [8.854, 0.055, 7.31], [2.647, 1.795, 13.015], [4.78, 0.192, 12.4], [1.863, 7.658, 7.602], [7.09, 9.674, 11.247], [1.55, 6.276, 10.038], [4.563, 3.215, 15.77], [8.114, 7.74, 5.232], [9.863, 1.687, 22.734], [7.549, 1.622, 17.217], [8.833, 5.187, 19.171], [7.054, 1.684, 22.784], [9.864, 5.189, 22.731], [8.718, 8.76, 19.087], [2.124, 3.436, 20.972], [4.619, 8.685, 22.735], [8.435, 8.652, 15.371], [0.815, 8.739, 18.978], [2.256, 8.612, 17.58], [0.658, 10.434, 22.36], [5.961, 4.737, 15.736], [5.01, 3.435, 18.702], [4.614, 1.692, 22.73], [8.742, 6.942, 17.298], [8.492, 1.686, 21.261], [3.51, 1.827, 18.917], [4.655, 6.935, 20.775], [6.414, 10.379, 17.132], [9.87, 8.688, 22.734], [3.535, 5.234, 19.145], [0.949, 10.237, 16.854], [4.611, 5.189, 22.735], [7.053, 5.185, 22.785], [4.649, 3.443, 20.775], [4.982, 6.867, 18.644], [5.908, 6.936, 22.361], [7.502, 8.641, 17.351], [3.243, 5.187, 21.259], [10.077, 3.469, 18.665], [10.125, 6.87, 18.733], [2.166, 5.22, 17.478], [7.374, 3.436, 20.971], [0.661, 6.936, 22.356], [0.777, 5.172, 18.972], [8.977, 10.405, 17.035], [6.111, 1.735, 18.928], [8.758, 1.631, 19.022], [9.9, 3.435, 20.777], [7.622, 5.333, 16.781], [2.182, 1.507, 17.365], [8.491, 5.186, 21.26], [5.007, 10.456, 18.627], [9.903, 10.434, 20.777], [1.805, 5.187, 22.782], [8.556, 3.555, 17.242], [10.135, 10.414, 18.734], [1.804, 1.685, 22.788], [7.06, 8.688, 22.786], [7.378, 10.435, 20.968], [5.904, 3.436, 22.358], [9.325, 2.634, 12.984], [3.221, 2.19, 15.706], [7.379, 6.937, 20.974], [5.911, 10.434, 22.359], [2.127, 10.436, 20.972], [4.654, 10.433, 20.778], [3.511, 8.556, 19.142], [9.904, 6.938, 20.774], [5.7, 2.444, 16.624], [3.246, 8.687, 21.261], [3.24, 1.687, 21.261], [0.775, 1.555, 18.846], [3.938, 4.128, 17.021], [2.13, 6.938, 20.966], [1.061, 6.96, 17.219], [0.654, 3.435, 22.361], [3.6, 6.942, 17.093], [8.496, 8.686, 21.262], [1.811, 8.685, 22.784], [6.136, 5.121, 18.484], [0.366, 2.414, 15.025], [8.175, 1.838, 15.307], [8.037, 3.13, 11.639], [7.795, 4.821, 12.46], [6.059, 6.463, 13.706], [1.459, 4.661, 12.301], [2.005, 3.478, 14.05], [6.026, 8.614, 18.858], [1.238, 3.408, 17.308], [9.976, 9.586, 15.419], [4.6, 6.192, 15.094], [3.477, 10.309, 17.292], [1.39, 7.295, 12.495], [6.178, 7.123, 16.751]]}, "run_times": ["melt and quench of 2 cells with the learned potential PET-MAD, 64 runs (158 atoms): 1,996 to 6,061 s each on 4 vCPUs (AMD EPYC, Intel Xeon).", "r²SCAN relaxation, 128 runs (158 atoms): 222 to 3,724 s each on 16 vCPUs (AMD EPYC, Intel Xeon).", "HSE06 single point, 4 runs (158 atoms): 370 to 707 s each on 16 vCPUs (AMD EPYC, Intel Xeon)."]}